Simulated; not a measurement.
{"material": "MgS₀.₁₂₅Se₀.₈₇₅/InP on Ge₀.₈₇₅Sn₀.₁₂₅(110)", "family": "junctions between semiconductors of different families", "design": {"substrate": "Ge0.875Sn0.125", "face": "110", "first": "MgS0.125Se0.875", "second": "InP"}, "junction": "MgS₀.₁₂₅Se₀.₈₇₅/InP on Ge₀.₈₇₅Sn₀.₁₂₅(110)", "substrate": "Ge0.875Sn0.125", "face": "110", "method": "VASP. Each layer is strained to the substrate's lattice and relaxed in r²SCAN+rVV10. Its band edges are HSE06's, plus the shift that spin–orbit coupling gives the valence edge in r²SCAN. A superlattice of the two, relaxed in r²SCAN, lines them up. An alloy's conduction edge is the centre of its lowest unfolded valley. Its valence edge comes from the centre of its cell's three top levels, split again by the standard three-band formula, with its parents' calculated splitting under this strain and the cell's own strength of spin–orbit coupling.", "check_against_measurements": {"summary": "Against 14 measured junctions between families, the barrier for holes missed by 0.38 eV on average and by up to 0.75. Ten have germanium or its tin alloy as one side, six of them from one laboratory, and all ten steps came out too large in size. Only two join a III–V to a II–VI, and both came out about 0.2 eV too small. The other two, with silicon and copper chloride, came out 0.6 eV too small, and silicon-rich layers were left out of these rules after that was seen. Ten were measured on (001), where the offset depends on the interface's make-up, and all were calculated on (110). Barriers for electrons missed by 0.34 on average, their changes were no better than predicting none, and the gaps weren't scored.", "properties": {"barrier for holes": {"bar": "missed, with values 0.38 eV off on average against a bar of 0.34, though its error in a change is 0.17 where predicting no change has 0.49", "least_change_taken_as_resolved": "0.65 eV"}}, "failed": {"barrier for electrons": "an error in a change of 0.34 eV, against a bar of 0.17 and 0.33 for predicting no change"}}, "limits": "The atoms are at rest and the interfaces abrupt. Each layer is taken as coherent and uniform, whether or not it could be grown so. This method's gaps are mostly too small, by up to about 0.3 eV in cubic III–V compounds, 0.5 in cubic II–VI ones and 0.9 in ZnO, so it can close a narrow gap that is really open. Real interfaces between families mix and dope each other, which is left out. Against the centre of the top levels in cells of 256 atoms, in r²SCAN without spin–orbit coupling, an alloy's valence edge was mostly within 0.04 eV, but up to 0.12 too low in alloys of very unlike anions, whose highest, partly localised level lay up to 0.18 above it. The small cell also mixes the valleys, so the conduction edge can lie 0.3 eV above the cell's lowest level, and is then uncertain by about 0.1.", "definition": "A barrier is the step in energy that a carrier meets in passing from the first layer into the second, as the mean of the superlattice's two interfaces. For electrons it is the second layer's conduction edge less the first's, and for holes the first layer's valence edge less the second's.", "barriers_eV": {"HSE06": {"electrons": -0.628, "holes": -1.587}, "HSE06 with spin–orbit coupling": {"electrons": -0.628, "holes": -1.513}}, "alignment_as_calculated": "of type I, with both carriers in the second layer, though its smaller barrier is near enough to zero for the method's error to change the type", "first_layer": {"material": "MgS0.125Se0.875", "cell": "one special quasirandom structure of 32 atoms", "unstrained_a_by_Vegards_law_A": 5.898, "mean_strain_in_plane_percent": -2.32, "strain_along_growth_axis_percent": 2.33, "mean_tensile_stress_in_plane_GPa": -1.9, "mean_bond_lengths_A": {"Mg–S": 2.455, "Mg–Se": 2.548}, "band_gap_eV": {"HSE06": 3.656, "HSE06 with spin–orbit coupling": 3.571}, "HSE06_valleys_above_conduction_edge_eV": {"Γ": [0.0], "X": [0.54, 0.53, 0.43], "Δ": [0.73, 0.72, 0.64], "L": [1.75, 1.75, 1.51, 1.51]}, "splitting_of_top_two_valence_bands_from_its_parents_under_this_strain_eV": 0.129, "small_cells_own_highest_level_above_the_valence_edge_eV": 0.017, "structure_before_relaxing": {"cell_A": [[8.147, 0.0, 0.0], [0.0, 11.522, 0.0], [0.0, 0.0, 8.459]], "symbols": ["Mg", "S", "Mg", "Se", "Mg", "Se", "Mg", "S", "Mg", "Se", "Mg", "Se", "Mg", "Se", "Mg", "Se", "Mg", "Se", "Mg", "Se", "Mg", "Se", "Mg", "Se", "Mg", "Se", "Mg", "Se", "Mg", "Se", "Mg", "Se"], "positions_A": [[0.0, 0.0, 1.057], [0.0, 1.44, 3.172], [2.037, 2.88, 3.172], [2.037, 4.321, 1.057], [0.0, 0.0, 5.287], [0.0, 1.44, 7.402], [2.037, 2.88, 7.402], [2.037, 4.321, 5.287], [0.0, 5.761, 1.057], [0.0, 7.201, 3.172], [2.037, 8.642, 3.172], [2.037, 10.082, 1.057], [0.0, 5.761, 5.287], [0.0, 7.201, 7.402], [2.037, 8.642, 7.402], [2.037, 10.082, 5.287], [4.074, 0.0, 1.057], [4.074, 1.44, 3.172], [6.11, 2.88, 3.172], [6.11, 4.321, 1.057], [4.074, 0.0, 5.287], [4.074, 1.44, 7.402], [6.11, 2.88, 7.402], [6.11, 4.321, 5.287], [4.074, 5.761, 1.057], [4.074, 7.201, 3.172], [6.11, 8.642, 3.172], [6.11, 10.082, 1.057], [4.074, 5.761, 5.287], [4.074, 7.201, 7.402], [6.11, 8.642, 7.402], [6.11, 10.082, 5.287]]}, "structure_after_relaxing": {"cell_A": [[8.147, 0.0, 0.0], [0.0, 11.522, 0.0], [0.0, 0.0, 8.536]], "symbols": ["Mg", "S", "Mg", "Se", "Mg", "Se", "Mg", "S", "Mg", "Se", "Mg", "Se", "Mg", "Se", "Mg", "Se", "Mg", "Se", "Mg", "Se", "Mg", "Se", "Mg", "Se", "Mg", "Se", "Mg", "Se", "Mg", "Se", "Mg", "Se"], "positions_A": [[0.007, 0.114, 1.134], [0.012, 1.439, 3.214], [1.977, 2.9, 3.274], [2.032, 4.246, 1.085], [-0.004, 0.079, 5.266], [0.015, 1.421, 7.453], [2.033, 2.964, 7.4], [2.018, 4.276, 5.323], [0.01, 5.771, 1.079], [0.017, 7.152, 3.219], [2.039, 8.682, 3.189], [2.024, 10.086, 1.067], [0.056, 5.738, 5.348], [0.01, 7.155, 7.47], [2.034, 8.689, 7.462], [2.024, 10.075, 5.321], [4.074, 0.053, 1.081], [4.062, 1.438, 3.222], [6.169, 2.856, 3.193], [6.118, 4.271, 1.074], [4.076, 0.035, 5.347], [4.061, 1.437, 7.469], [6.115, 2.915, 7.454], [6.115, 4.285, 5.311], [4.066, 5.765, 1.079], [4.061, 7.151, 3.216], [6.113, 8.645, 3.192], [6.131, 10.078, 1.071], [3.999, 5.708, 5.329], [4.063, 7.149, 7.458], [6.113, 8.669, 7.456], [6.123, 10.064, 5.316]]}}, "second_layer": {"material": "InP", "cell": "four atoms", "unstrained_a_by_Vegards_law_A": 5.885, "mean_strain_in_plane_percent": -2.11, "strain_along_growth_axis_percent": 1.58, "mean_tensile_stress_in_plane_GPa": -2.9, "mean_bond_lengths_A": {"In–P": 2.527}, "band_gap_eV": {"HSE06": 1.441, "HSE06 with spin–orbit coupling": 1.43}, "HSE06_valleys_above_conduction_edge_eV": {"Γ": [0.0], "L": [0.93, 0.93, 0.56, 0.56], "X": [0.83, 0.83, 0.59], "Δ": [0.9, 0.9, 0.68]}, "r2SCAN_splitting_of_top_two_valence_bands_eV": 0.074, "structure_before_relaxing": {"cell_A": [[4.074, 0.0, 0.0], [0.0, 5.761, 0.0], [0.0, 0.0, 4.215]], "symbols": ["In", "P", "In", "P"], "positions_A": [[0.0, 0.0, 1.054], [0.0, 1.44, 3.161], [2.037, 2.88, 3.161], [2.037, 4.321, 1.054]]}, "structure_after_relaxing": {"cell_A": [[4.074, 0.0, 0.0], [0.0, 5.761, 0.0], [0.0, 0.0, 4.227]], "symbols": ["In", "P", "In", "P"], "positions_A": [[0.0, 0.02, 1.057], [-0.0, 1.42, 3.17], [2.037, 2.901, 3.17], [2.037, 4.301, 1.057]]}}, "superlattice_before_relaxing": {"cell_A": [[8.147, 0.0, 0.0], [0.0, 11.522, 0.0], [0.0, 0.0, 33.98]], "symbols": ["Mg", "S", "Mg", "Se", "Mg", "Se", "Mg", "S", "Mg", "Se", "Mg", "Se", "Mg", "Se", "Mg", "Se", "Mg", "Se", "Mg", "Se", "Mg", "Se", "Mg", "Se", "Mg", "Se", "Mg", "Se", "Mg", "Se", "Mg", "Se", "Mg", "S", "Mg", "Se", "Mg", "Se", "Mg", "S", "Mg", "Se", "Mg", "Se", "Mg", "Se", "Mg", "Se", "Mg", "Se", "Mg", "Se", "Mg", "Se", "Mg", "Se", "Mg", "Se", "Mg", "Se", "Mg", "Se", "Mg", "Se", "In", "P", "In", "P", "In", "P", "In", "P", "In", "P", "In", "P", "In", "P", "In", "P", "In", "P", "In", "P", "In", "P", "In", "P", "In", "P", "In", "P", "In", "P", "In", "P", "In", "P", "In", "P", "In", "P", "In", "P", "In", "P", "In", "P", "In", "P", "In", "P", "In", "P", "In", "P", "In", "P", "In", "P", "In", "P", "In", "P", "In", "P", "In", "P"], "positions_A": [[0.007, 0.114, 1.134], [0.012, 1.439, 3.214], [1.977, 2.9, 3.274], [2.032, 4.246, 1.085], [8.143, 0.079, 5.266], [0.015, 1.421, 7.453], [2.033, 2.964, 7.4], [2.018, 4.276, 5.323], [0.01, 5.771, 1.079], [0.017, 7.152, 3.219], [2.039, 8.682, 3.189], [2.024, 10.086, 1.067], [0.056, 5.738, 5.348], [0.01, 7.155, 7.47], [2.034, 8.689, 7.462], [2.024, 10.075, 5.321], [4.074, 0.053, 1.081], [4.062, 1.438, 3.222], [6.169, 2.856, 3.193], [6.118, 4.271, 1.074], [4.076, 0.035, 5.347], [4.061, 1.437, 7.469], [6.115, 2.915, 7.454], [6.115, 4.285, 5.311], [4.066, 5.765, 1.079], [4.061, 7.151, 3.216], [6.113, 8.645, 3.192], [6.131, 10.078, 1.071], [3.999, 5.708, 5.329], [4.063, 7.149, 7.458], [6.113, 8.669, 7.456], [6.123, 10.064, 5.316], [0.007, 0.114, 9.67], [0.012, 1.439, 11.75], [1.977, 2.9, 11.81], [2.032, 4.246, 9.621], [8.143, 0.079, 13.801], [0.015, 1.421, 15.989], [2.033, 2.964, 15.936], [2.018, 4.276, 13.859], [0.01, 5.771, 9.615], [0.017, 7.152, 11.755], [2.039, 8.682, 11.724], [2.024, 10.086, 9.603], [0.056, 5.738, 13.884], [0.01, 7.155, 16.006], [2.034, 8.689, 15.998], [2.024, 10.075, 13.857], [4.074, 0.053, 9.616], [4.062, 1.438, 11.758], [6.169, 2.856, 11.728], [6.118, 4.271, 9.61], [4.076, 0.035, 13.883], [4.061, 1.437, 16.004], [6.115, 2.915, 15.99], [6.115, 4.285, 13.847], [4.066, 5.765, 9.615], [4.061, 7.151, 11.752], [6.113, 8.645, 11.727], [6.131, 10.078, 9.607], [3.999, 5.708, 13.865], [4.063, 7.149, 15.993], [6.113, 8.669, 15.992], [6.123, 10.064, 13.852], [0.0, 0.02, 18.128], [0.0, 1.42, 20.242], [2.037, 2.901, 20.242], [2.037, 4.301, 18.128], [0.0, 0.02, 22.355], [0.0, 1.42, 24.469], [2.037, 2.901, 24.469], [2.037, 4.301, 22.355], [0.0, 0.02, 26.582], [0.0, 1.42, 28.696], [2.037, 2.901, 28.696], [2.037, 4.301, 26.582], [0.0, 0.02, 30.809], [0.0, 1.42, 32.923], [2.037, 2.901, 32.923], [2.037, 4.301, 30.809], [0.0, 5.781, 18.128], [0.0, 7.181, 20.242], [2.037, 8.662, 20.242], [2.037, 10.062, 18.128], [0.0, 5.781, 22.355], [0.0, 7.181, 24.469], [2.037, 8.662, 24.469], [2.037, 10.062, 22.355], [0.0, 5.781, 26.582], [0.0, 7.181, 28.696], [2.037, 8.662, 28.696], [2.037, 10.062, 26.582], [0.0, 5.781, 30.809], [0.0, 7.181, 32.923], [2.037, 8.662, 32.923], [2.037, 10.062, 30.809], [4.074, 0.02, 18.128], [4.074, 1.42, 20.242], [6.11, 2.901, 20.242], [6.11, 4.301, 18.128], [4.074, 0.02, 22.355], [4.074, 1.42, 24.469], [6.11, 2.901, 24.469], [6.11, 4.301, 22.355], [4.074, 0.02, 26.582], [4.074, 1.42, 28.696], [6.11, 2.901, 28.696], [6.11, 4.301, 26.582], [4.074, 0.02, 30.809], [4.074, 1.42, 32.923], [6.11, 2.901, 32.923], [6.11, 4.301, 30.809], [4.074, 5.781, 18.128], [4.074, 7.181, 20.242], [6.11, 8.662, 20.242], [6.11, 10.062, 18.128], [4.074, 5.781, 22.355], [4.074, 7.181, 24.469], [6.11, 8.662, 24.469], [6.11, 10.062, 22.355], [4.074, 5.781, 26.582], [4.074, 7.181, 28.696], [6.11, 8.662, 28.696], [6.11, 10.062, 26.582], [4.074, 5.781, 30.809], [4.074, 7.181, 32.923], [6.11, 8.662, 32.923], [6.11, 10.062, 30.809]]}, "superlattice_after_relaxing": {"cell_A": [[8.147, 0.0, 0.0], [0.0, 11.522, 0.0], [0.0, 0.0, 33.98]], "symbols": ["Mg", "S", "Mg", "Se", "Mg", "Se", "Mg", "S", "Mg", "Se", "Mg", "Se", "Mg", "Se", "Mg", "Se", "Mg", "Se", "Mg", "Se", "Mg", "Se", "Mg", "Se", "Mg", "Se", "Mg", "Se", "Mg", "Se", "Mg", "Se", "Mg", "S", "Mg", "Se", "Mg", "Se", "Mg", "S", "Mg", "Se", "Mg", "Se", "Mg", "Se", "Mg", "Se", "Mg", "Se", "Mg", "Se", "Mg", "Se", "Mg", "Se", "Mg", "Se", "Mg", "Se", "Mg", "Se", "Mg", "Se", "In", "P", "In", "P", "In", "P", "In", "P", "In", "P", "In", "P", "In", "P", "In", "P", "In", "P", "In", "P", "In", "P", "In", "P", "In", "P", "In", "P", "In", "P", "In", "P", "In", "P", "In", "P", "In", "P", "In", "P", "In", "P", "In", "P", "In", "P", "In", "P", "In", "P", "In", "P", "In", "P", "In", "P", "In", "P", "In", "P", "In", "P", "In", "P"], "positions_A": [[0.005, 0.098, 1.161], [0.015, 1.4, 3.253], [1.977, 2.855, 3.31], [2.027, 4.242, 1.143], [8.145, 0.037, 5.289], [0.015, 1.378, 7.463], [2.029, 2.914, 7.409], [2.026, 4.236, 5.344], [0.005, 5.778, 1.063], [0.011, 7.098, 3.242], [2.039, 8.608, 3.222], [2.022, 10.057, 1.119], [0.06, 5.681, 5.357], [0.008, 7.113, 7.465], [2.03, 8.639, 7.47], [2.021, 10.03, 5.332], [4.072, 0.037, 1.078], [4.057, 1.394, 3.241], [6.169, 2.798, 3.225], [6.119, 4.251, 1.114], [4.075, -0.019, 5.352], [4.059, 1.392, 7.466], [6.117, 2.861, 7.466], [6.119, 4.236, 5.328], [4.068, 5.761, 1.076], [4.063, 7.096, 3.247], [6.11, 8.585, 3.238], [6.127, 10.056, 1.14], [4.011, 5.663, 5.351], [4.065, 7.113, 7.463], [6.116, 8.624, 7.468], [6.126, 10.025, 5.336], [0.009, 0.061, 9.663], [0.015, 1.4, 11.727], [1.977, 2.859, 11.783], [2.029, 4.215, 9.61], [8.146, 0.033, 13.762], [0.015, 1.406, 15.93], [2.032, 2.963, 15.93], [2.025, 4.228, 13.822], [0.007, 5.735, 9.603], [0.01, 7.108, 11.743], [2.04, 8.62, 11.715], [2.022, 10.036, 9.604], [0.06, 5.669, 13.848], [0.009, 7.131, 15.95], [2.035, 8.67, 15.991], [2.02, 10.029, 13.829], [4.068, 0.003, 9.605], [4.059, 1.396, 11.741], [6.17, 2.804, 11.721], [6.119, 4.229, 9.609], [4.076, -0.025, 13.85], [4.059, 1.415, 15.962], [6.116, 2.907, 16.012], [6.121, 4.224, 13.831], [4.067, 5.72, 9.604], [4.066, 7.104, 11.738], [6.11, 8.603, 11.718], [6.128, 10.038, 9.605], [4.013, 5.644, 13.829], [4.065, 7.127, 15.928], [6.112, 8.651, 15.977], [6.127, 10.026, 13.824], [0.002, -0.026, 18.203], [-0.002, 1.482, 20.232], [2.036, 2.967, 20.201], [2.037, 4.293, 18.046], [-0.0, 0.079, 22.351], [-0.0, 1.477, 24.469], [2.036, 2.96, 24.459], [2.036, 4.353, 22.335], [-0.0, 0.081, 26.591], [0.0, 1.474, 28.716], [2.036, 2.961, 28.701], [2.036, 4.356, 26.58], [0.0, 0.086, 30.849], [-0.002, 1.406, 33.009], [2.032, 2.847, 32.832], [2.038, 4.37, 30.816], [0.004, 5.735, 18.233], [-0.001, 7.253, 20.246], [2.037, 8.735, 20.219], [2.038, 10.053, 18.063], [0.0, 5.839, 22.354], [0.0, 7.238, 24.47], [2.036, 8.72, 24.465], [2.036, 10.118, 22.349], [0.0, 5.838, 26.586], [0.0, 7.236, 28.702], [2.037, 8.719, 28.695], [2.036, 10.121, 26.581], [0.001, 5.855, 30.833], [-0.0, 7.18, 32.986], [2.035, 8.623, 32.833], [2.038, 10.127, 30.807], [4.072, -0.023, 18.221], [4.075, 1.485, 20.243], [6.111, 2.971, 20.221], [6.11, 4.301, 18.074], [4.073, 0.078, 22.356], [4.073, 1.479, 24.469], [6.111, 2.958, 24.465], [6.111, 4.356, 22.348], [4.073, 0.079, 26.586], [4.073, 1.477, 28.703], [6.111, 2.959, 28.696], [6.111, 4.358, 26.581], [4.074, 0.09, 30.831], [4.075, 1.413, 32.981], [6.114, 2.85, 32.816], [6.11, 4.373, 30.806], [4.069, 5.739, 18.222], [4.074, 7.253, 20.241], [6.11, 8.739, 20.208], [6.108, 10.054, 18.045], [4.073, 5.839, 22.351], [4.073, 7.237, 24.469], [6.11, 8.719, 24.463], [6.11, 10.117, 22.343], [4.073, 5.838, 26.588], [4.073, 7.235, 28.707], [6.111, 8.719, 28.697], [6.111, 10.12, 26.581], [4.073, 5.86, 30.844], [4.074, 7.181, 33.003], [6.113, 8.627, 32.844], [6.109, 10.126, 30.812]]}, "run_times": ["r²SCAN+rVV10 relaxation of a strained layer in VASP, 2 runs (4 to 32 atoms): 148 to 3,822 s each on 16 vCPUs (AMD EPYC).", "r²SCAN and HSE06 levels of a strained layer in VASP, 2 runs (4 to 32 atoms): 195 to 1,348 s each on 16 vCPUs (AMD EPYC).", "r²SCAN levels of a strained layer, without and with spin–orbit coupling, in VASP, 2 runs (4 to 32 atoms): 60 to 375 s each on 16 vCPUs (AMD EPYC).", "r²SCAN relaxation of the superlattice in VASP (128 atoms): 2,156 s on 60 vCPUs (AMD EPYC)."]}